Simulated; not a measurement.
{"formula": "SrLa2GeN", "space_group": "P4/mmm", "property": "electric field gradients and quadrupole couplings", "method": {"name": "r²SCAN+rVV10", "program": "dft", "known_error": "In our tests on 74 crystals, 83 quadrupole couplings of various elements lay typically 10% from the measured ones, and within 25% four times in five, though small ones can be far off."}, "notes": ["The gradients are for atoms at rest. Vzz is the tensor's principal value of largest size. A coupling is the size of eQVzz/h, for the isotope's tabulated quadrupole moment Q (Stone, IAEA, INDC(NDS)-0833, 2021)."], "caution": "Some of these results are doubtful; see the notes after them.", "structure": {"cell": {"a": 5, "c": 5.092}, "sites": [["Sr", "1a", 0, 0, 0], ["La", "2e", 0, 0.5, 0.5], ["Ge", "1c", 0.5, 0.5, 0], ["N", "1b", 0, 0, 0.5]], "relaxed_in": "r²SCAN+rVV10", "starting_structure": "a calculated one from the Alexandria database"}, "values": {"sites": {"Sr": {"Vzz_1e21_V_per_m2": -14.7, "asymmetry": 0.0, "isotope": "87Sr", "quadrupole_coupling_size_MHz": 109, "highest_NQR_line_MHz": 18.1}, "La": {"Vzz_1e21_V_per_m2": -33.4, "asymmetry": 0.01, "isotope": "139La", "quadrupole_coupling_size_MHz": 166, "highest_NQR_line_MHz": 35.6}, "Ge": {"Vzz_1e21_V_per_m2": 1.24, "asymmetry": 0.0, "isotope": "73Ge", "quadrupole_coupling_size_MHz": 5.87, "highest_NQR_line_MHz": 0.978}, "N": {"Vzz_1e21_V_per_m2": 1.89, "asymmetry": 0.0, "Vzz_axis": "along c (towards a neighbouring Sr)", "isotope": "14N", "quadrupole_coupling_size_MHz": 0.934, "highest_NQR_line_MHz": 0.701}}}, "ground_state": {"method": "r²SCAN+rVV10", "program": "dft", "energy_above_hull_meV_per_atom": 83, "magnetic_order": "none"}, "notes_on_the_results": {"notes": ["By Löwdin's projections, N's p orbital along the axis of Vzz holds 1.36 electrons, and the two across it 1.38 each on average. These counts move charge from anions to cations, so they compare only between sites with like neighbours, and to about 0.03 electron. In our tests an imbalance of under 0.2 electron followed the gradient poorly.", "At Sr, La and Ge, a coarser mesh of k-points may change the gradient by up to a quarter, or by 0.04 × 10²¹ V/m² where it is small."]}, "run_times": {"this_property": ["r²SCAN+rVV10 single point with electric field gradients (5 atoms, 3,136 k-points): 10 s on 16 vCPUs (AMD EPYC).", "r²SCAN+rVV10 single point with electric field gradients (5 atoms, 1,458 k-points): 20 s on 4 vCPUs (Intel Xeon).", "r²SCAN+rVV10 single point (5 atoms, 686 k-points): 23 s on 4 vCPUs (Intel Xeon).", "Together these used 5.5 vCPU-minutes."]}}